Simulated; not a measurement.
{"material": "amorphous SiO₂/largely crystalline HfO₂ with an oxide layer of 75% In and 25% Ca", "family": "dipole layers between amorphous silica and largely crystalline hafnia", "design": {"dopant": "Ca", "codopant": "In", "share": 75}, "added_cations_1e14_per_cm2": {"Ca": 1.81, "In": 5.44}, "method": "Learned potentials made this structure. NEP89 quenched the two films, and PET-MAD relaxed them, and then, with every mass set to 25 u, melted the middle of the stack at 5000 K, held it at 3200 K for 4.5 ps, cooled it to 1400 K in 9 ps and then to 100 K, and relaxed it. r²SCAN at 500 eV (PAW, Γ point, dipole correction) then relaxed it for up to 12 steps, towards 0.12 eV/Å. Atoms tagged 0 stayed where the potentials put them, and those tagged 2 moved as one body. The undoped stacks' and crystalline oxides' values were calculated beforehand in the DFT code, with the same PAW files. A threshold shift is the vacuum step of a blank, which is the same stack with a layer of HfO₂, less this stack's.", "check_against_measurements": "This method missed its check: for six elements, differences between mean shifts were 0.32 V off, where 0.25 was allowed and predicting no change gives 0.44. That supports a large change's direction, and not its size. The other quantities are unchecked. No measured shift was compared for Ca. No measured shift was compared for In.", "limits": "There is no silicon channel, gate metal or fixed charge, and the layer was put at the interface by hand. The potentials have no explicit long-range electrostatics. PET-MAD's energies favour large dipoles more than r²SCAN's do, so it probably exaggerates differences between layers. The slab's free faces can set its gap. The melt's height is fixed by an assumed volume for each oxide, which the added thickness mostly repeats.", "note": "This is one small glass. Its step scatters from glass to glass by 0.6 to 1.2 V, depending on the layer, so only the mean of many is a prediction. A state's shares are as the DFT code divides it among the atoms, and another division would give other shares.", "zero_of_the_shifts": "The blank only adds HfO₂ to HfO₂, which should shift nothing, yet its vacuum step lies 0.26 ± 0.05 V from that of the stack with no layer, for an unknown cause. So the zero of these shifts is unsure by about that much, and those from the blank were mostly more negative than the measured ones.", "threshold_shift_of_all_cells_V": {"mean": -0.485, "standard_error": 0.079, "cells": 127, "mean_from_the_stack_with_no_layer": -0.219}, "r2SCAN": {"vacuum_step_hafnia_less_silica_eV": 0.036, "slab_gap_eV": 2.887, "highest_filled_state_shares": {"O": 0.95, "Si": 0.0, "Hf": 0.05, "Ca": 0.0, "In": 0.0}, "lowest_empty_state_shares": {"O": 0.51, "Si": 0.46, "Hf": 0.01, "Ca": 0.0, "In": 0.02}, "threshold_shift_V": -1.326, "largest_force_left_eV_per_angstrom": 0.081, "dopants": {"Ca": {"effective_coordination_number": 5.44, "oxygen_bond_angstrom": 2.385, "share_of_its_oxygens_on_Si": 0.46, "share_of_its_oxygens_on_Hf": 0.54}, "In": {"effective_coordination_number": 4.79, "oxygen_bond_angstrom": 2.117, "share_of_its_oxygens_on_Si": 0.41, "share_of_its_oxygens_on_Hf": 0.74}}, "Si_O_Si_bridges": 40, "oxygens_on_one_Si": 15, "O_O_bonds": 0}, "structure_from_the_learned_potentials": {"cell_angstrom": [10.5, 10.5, 29.0], "elements": "O Si O Si O O O Si Si Si Si O O O O O O O Si O O O O O O O O Si Si O O O Si Si Si Si O O O O O Si O Si Si O O Si O O O Si Si Si O O Si O O O O O O O O O O Si Si O O Si O O O Hf Hf O O O O Hf Hf O O Hf O O O Hf Hf O Hf O O O O O O Hf Hf Hf O Hf Hf O O O O O O O O O Hf Hf Hf O O O O Hf Hf O O O Hf O O Hf O Hf Hf O Hf O O O O Hf O O O O O Ca In O In In O O O O O O In In O O In O Ca", "tags": "0001110010001000011100110010001011000011000011100001111111001111101111101221112211222212211111211122221112111111111222212222221111212121221222221111111111111111111", "positions_angstrom": [[5.39, 8.342, 5.96], [2.246, 3.444, 6.044], [2.34, 6.485, 8.028], [3.852, 7.527, 11.046], [9.357, 5.503, 10.746], [7.456, 1.258, 12.125], [1.194, 2.421, 5.326], [0.856, 8.887, 6.542], [8.983, 4.263, 9.692], [4.861, 2.137, 6.659], [2.404, 6.354, 6.399], [0.125, 1.775, 7.652], [10.09, 7.887, 9.58], [1.341, 10.381, 6.105], [5.27, 7.155, 8.276], [6.27, 3.005, 6.671], [5.158, 4.375, 8.519], [3.344, 3.548, 10.166], [3.103, 4.818, 11.12], [9.487, 2.651, 14.672], [3.773, 2.955, 5.752], [7.704, 4.504, 8.554], [1.38, 10.108, 11.782], [5.385, 5.619, 14.201], [3.962, 6.274, 6.03], [1.108, 8.76, 8.14], [2.473, 7.949, 10.247], [6.443, 4.4, 7.523], [5.823, 9.786, 6.574], [7.312, 9.922, 5.985], [8.778, 9.852, 10.768], [1.628, 7.661, 5.804], [4.99, 4.238, 13.428], [6.936, 2.656, 11.46], [0.986, 2.712, 8.632], [5.941, 8.342, 9.131], [6.418, 5.698, 6.531], [5.719, 9.681, 8.202], [3.658, 7.612, 12.612], [9.094, 9.882, 13.305], [4.353, 1.982, 8.21], [0.433, 1.247, 6.148], [5.031, 0.62, 6.1], [8.786, 10.09, 6.538], [1.166, 1.193, 11.455], [5.157, 8.392, 10.544], [4.079, 5.994, 10.578], [1.553, 7.498, 9.042], [9.752, 8.802, 6.275], [9.444, 0.815, 5.686], [1.853, 4.984, 5.709], [10.309, 4.048, 14.553], [0.151, 5.596, 11.854], [4.901, 10.042, 15.969], [10.067, 1.444, 11.79], [2.104, 2.099, 12.39], [8.869, 0.415, 12.05], [5.746, 2.445, 10.376], [0.121, 3.906, 9.279], [8.699, 10.322, 8.153], [7.548, 8.163, 9.385], [3.616, 2.432, 17.31], [6.297, 3.696, 12.574], [0.047, 7.11, 12.4], [1.382, 1.699, 9.877], [2.088, 3.343, 7.643], [10.472, 4.445, 12.945], [8.962, 9.095, 9.325], [4.652, 3.074, 9.357], [8.24, 3.209, 10.666], [4.438, 3.064, 14.406], [5.295, 6.881, 6.674], [3.76, 7.643, 19.265], [7.85, 0.593, 23.669], [7.522, 9.343, 21.856], [4.706, 5.95, 19.585], [8.475, 8.825, 15.194], [1.043, 7.611, 20.106], [10.291, 0.598, 23.619], [4.994, 9.349, 21.66], [4.077, 9.651, 17.336], [3.997, 7.269, 14.585], [1.16, 4.093, 22.145], [2.6, 4.092, 23.671], [5.041, 7.597, 23.618], [8.996, 5.843, 23.245], [0.999, 0.632, 20.084], [7.85, 4.093, 23.674], [2.273, 2.343, 21.857], [10.285, 2.178, 19.496], [0.09, 9.343, 19.517], [3.646, 4.215, 19.328], [7.234, 4.102, 18.225], [1.293, 9.349, 17.774], [2.6, 0.592, 23.671], [9.511, 5.243, 15.26], [0.925, 2.018, 17.84], [3.034, 6.494, 16.156], [7.522, 2.344, 21.858], [3.745, 5.842, 23.246], [3.746, 9.341, 23.245], [6.41, 4.094, 22.146], [1.324, 3.786, 15.186], [10.38, 6.038, 19.446], [1.406, 7.731, 16.524], [2.272, 9.343, 21.857], [6.201, 4.008, 20.017], [6.163, 7.553, 20.106], [10.351, 8.282, 15.261], [0.582, 4.089, 19.855], [6.233, 0.474, 16.167], [6.186, 0.638, 20.007], [8.714, 10.418, 16.575], [3.813, 0.62, 15.388], [4.633, 2.403, 19.514], [1.159, 0.593, 22.146], [8.996, 2.343, 23.247], [10.291, 4.098, 23.615], [10.245, 2.35, 21.661], [9.093, 0.31, 19.347], [7.851, 7.593, 23.67], [1.16, 7.593, 22.143], [8.996, 9.343, 23.245], [2.6, 7.591, 23.669], [10.244, 9.352, 21.659], [10.244, 5.852, 21.66], [4.83, 9.34, 19.431], [6.861, 4.01, 16.187], [3.629, 0.636, 19.311], [7.426, 0.577, 18.239], [2.272, 5.842, 21.856], [2.567, 0.668, 17.312], [6.41, 7.593, 22.145], [8.594, 5.403, 18.803], [6.409, 0.592, 22.144], [8.708, 2.546, 18.174], [7.523, 5.842, 21.859], [10.291, 7.598, 23.616], [0.814, 6.191, 17.681], [3.745, 2.342, 23.247], [4.995, 2.349, 21.662], [5.04, 4.097, 23.618], [5.041, 0.594, 23.617], [4.994, 5.852, 21.661], [7.771, 7.438, 16.408], [8.401, 7.621, 11.787], [7.515, 5.757, 15.13], [5.962, 5.79, 18.046], [10.002, 1.515, 16.253], [5.417, 2.434, 16.087], [3.618, 4.54, 12.616], [7.755, 7.442, 13.83], [1.345, 0.783, 15.59], [6.506, 9.299, 18.242], [2.308, 8.414, 14.721], [6.119, 2.27, 18.101], [2.429, 2.121, 14.369], [0.848, 8.878, 13.327], [9.289, 7.896, 19.074], [5.232, 8.708, 15.121], [7.425, 7.367, 18.433], [1.57, 5.357, 11.064], [2.154, 4.293, 17.39]]}, "structure_after_r2SCAN": {"cell_angstrom": [10.5, 10.5, 29.0], "elements": "O Si O Si O O O Si Si Si Si O O O O O O O Si O O O O O O O O Si Si O O O Si Si Si Si O O O O O Si O Si Si O O Si O O O Si Si Si O O Si O O O O O O O O O O Si Si O O Si O O O Hf Hf O O O O Hf Hf O O Hf O O O Hf Hf O Hf O O O O O O Hf Hf Hf O Hf Hf O O O O O O O O O Hf Hf Hf O O O O Hf Hf O O O Hf O O Hf O Hf Hf O Hf O O O O Hf O O O O O Ca In O In In O O O O O O In In O O In O Ca", "tags": "0001110010001000011100110010001011000011000011100001111111001111101111101221112211222212211111211122221112111111111222212222221111212121221222221111111111111111111", "positions_angstrom": [[5.39, 8.342, 5.96], [2.246, 3.444, 6.044], [2.34, 6.485, 8.028], [3.866, 7.561, 11.006], [9.373, 5.542, 10.686], [7.468, 1.262, 12.081], [1.194, 2.421, 5.326], [0.856, 8.887, 6.542], [8.988, 4.276, 9.682], [4.861, 2.137, 6.659], [2.404, 6.354, 6.399], [0.125, 1.775, 7.652], [10.094, 7.888, 9.561], [1.341, 10.381, 6.105], [5.27, 7.155, 8.276], [6.27, 3.005, 6.671], [5.158, 4.375, 8.519], [3.346, 3.566, 10.132], [3.113, 4.884, 11.016], [9.504, 2.602, 14.399], [3.773, 2.955, 5.752], [7.704, 4.504, 8.554], [1.389, 10.094, 11.715], [5.373, 5.63, 14.083], [3.962, 6.274, 6.03], [1.108, 8.76, 8.14], [2.521, 8.012, 10.184], [6.443, 4.4, 7.523], [5.823, 9.786, 6.574], [7.312, 9.922, 5.985], [8.761, 9.844, 10.733], [1.628, 7.661, 5.804], [4.946, 4.262, 13.316], [6.942, 2.657, 11.428], [0.986, 2.712, 8.632], [5.941, 8.342, 9.131], [6.418, 5.698, 6.531], [5.719, 9.681, 8.202], [3.639, 7.613, 12.56], [9.122, 9.893, 13.247], [4.353, 1.982, 8.21], [0.433, 1.247, 6.148], [5.031, 0.62, 6.1], [8.786, 10.09, 6.538], [1.184, 1.173, 11.387], [5.186, 8.423, 10.548], [4.122, 6.039, 10.502], [1.553, 7.498, 9.042], [9.752, 8.802, 6.275], [9.444, 0.815, 5.686], [1.853, 4.984, 5.709], [10.327, 4.002, 14.344], [0.206, 5.64, 11.746], [4.88, 10.062, 15.795], [10.078, 1.432, 11.674], [2.126, 2.092, 12.291], [8.882, 0.421, 12.001], [5.768, 2.424, 10.332], [0.121, 3.906, 9.279], [8.699, 10.322, 8.153], [7.553, 8.15, 9.332], [3.52, 2.402, 17.07], [6.271, 3.721, 12.49], [0.119, 7.128, 12.337], [1.422, 1.68, 9.82], [2.088, 3.343, 7.643], [10.604, 4.417, 12.756], [8.959, 9.089, 9.303], [4.658, 3.069, 9.351], [8.247, 3.246, 10.672], [4.389, 3.066, 14.244], [5.295, 6.881, 6.674], [3.684, 7.629, 19.034], [7.776, 0.599, 23.449], [7.447, 9.349, 21.636], [4.637, 5.936, 19.364], [8.524, 8.762, 15.068], [0.975, 7.616, 19.884], [10.216, 0.604, 23.398], [4.919, 9.356, 21.44], [4.026, 9.634, 17.134], [4.047, 7.28, 14.528], [1.085, 4.099, 21.925], [2.524, 4.098, 23.451], [4.966, 7.604, 23.398], [8.921, 5.849, 23.025], [0.924, 0.642, 19.861], [7.775, 4.099, 23.453], [2.198, 2.349, 21.637], [10.209, 2.168, 19.284], [0.011, 9.347, 19.32], [3.584, 4.197, 19.122], [7.173, 4.116, 18.033], [1.268, 9.36, 17.621], [2.525, 0.598, 23.451], [9.503, 5.198, 15.009], [0.853, 1.995, 17.62], [3.092, 6.473, 16.071], [7.448, 2.351, 21.638], [3.67, 5.849, 23.026], [3.671, 9.348, 23.025], [6.335, 4.101, 21.926], [1.303, 3.744, 15.044], [10.317, 6.038, 19.25], [1.468, 7.697, 16.445], [2.197, 9.349, 21.636], [6.132, 4.031, 19.812], [6.079, 7.556, 19.881], [10.406, 8.228, 15.17], [0.527, 4.081, 19.617], [6.165, 0.544, 16.028], [6.116, 0.638, 19.787], [8.656, 10.376, 16.379], [3.756, 0.57, 15.173], [4.56, 2.39, 19.341], [1.084, 0.599, 21.925], [8.921, 2.35, 23.026], [10.216, 4.105, 23.395], [10.17, 2.356, 21.441], [9.019, 0.32, 19.127], [7.776, 7.599, 23.45], [1.085, 7.6, 21.923], [8.921, 9.349, 23.025], [2.525, 7.598, 23.449], [10.169, 9.358, 21.439], [10.169, 5.858, 21.44], [4.762, 9.321, 19.22], [6.845, 3.997, 15.989], [3.566, 0.63, 19.1], [7.34, 0.586, 18.042], [2.198, 5.848, 21.636], [2.488, 0.623, 17.118], [6.335, 7.599, 21.925], [8.53, 5.4, 18.629], [6.334, 0.599, 21.924], [8.643, 2.544, 17.94], [7.448, 5.848, 21.639], [10.216, 7.604, 23.396], [0.776, 6.148, 17.494], [3.67, 2.348, 23.027], [4.92, 2.355, 21.442], [4.965, 4.103, 23.398], [4.966, 0.601, 23.397], [4.919, 5.858, 21.441], [7.795, 7.363, 16.237], [8.474, 7.612, 11.693], [7.516, 5.718, 14.938], [5.899, 5.781, 17.822], [9.92, 1.498, 16.044], [5.347, 2.482, 15.939], [3.57, 4.612, 12.527], [7.76, 7.425, 13.674], [1.256, 0.707, 15.382], [6.443, 9.296, 18.022], [2.375, 8.422, 14.674], [6.043, 2.306, 17.931], [2.412, 2.084, 14.269], [0.917, 8.907, 13.303], [9.231, 7.894, 18.852], [5.299, 8.729, 14.987], [7.357, 7.366, 18.238], [1.596, 5.472, 10.869], [2.041, 4.208, 17.278]]}, "run_times": ["melt and quench of 2 cells with the learned potential PET-MAD, 64 runs (163 atoms): 2,152 to 5,158 s each on 4 vCPUs (AMD EPYC, Intel Xeon).", "r²SCAN relaxation, 127 runs (163 atoms): 127 to 1,056 s each on 16 vCPUs (AMD EPYC, Intel Xeon).", "HSE06 single point, 4 runs (163 atoms): 449 to 488 s each on 16 vCPUs (AMD EPYC)."]}